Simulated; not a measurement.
{"formula": "Ba3YRu2O9", "space_group": "P6_3/mmc", "property": "phonon spectrum", "method": {"name": "harmonic phonons by finite displacements in r²SCAN", "program": "The DFT code for the forces and phonopy 4.13 for the interpolation, with our own scripts for the force constants and sums", "known_error": "In our tests of r²SCAN on magnetic insulators, mostly with a U, the highest optical frequency at Γ, without any longitudinal shift, was typically 1% from the measured one and at worst 35% (17 crystals), and the entropy, which lacks the spins' part, up to 22% too low (4)."}, "notes": ["The force constants are from frozen waves at 4 distinct wavevectors, on a superlattice that is at least 11 Å across.", "The LO–TO splitting is from Born charges and ε∞ found by perturbation theory with PBEsol+U, on the crystal as relaxed in PBEsol+U, with a U of 3.5 eV on Ru, so the longitudinal modes and the highest frequency are less sure than the rest.", "The sums over the modes are given whether or not the crystal survives to each temperature, and leave out anharmonicity, thermal expansion and the spins' part.", "An instability between the calculated wavevectors could be missed, as could a weak one to a uniform strain.", "The Debye temperature is that of a Debye spectrum with the same mean frequency, and can lie far from the usual one, which rests on the sound waves.", "The dispersion's lines are in the reciprocal axes of the conventional cell, and run from Γ up to the wave that doubles the primitive cell. A point with * is interpolated, which is least sure for the lowest branches, and can make a real mode imaginary. At ζ = 0 the longitudinal modes have their shift for that direction.", "The remaining notes are on the crystal's structure and ground state.", "r²SCAN can choose the wrong magnetic order, or give one to a crystal that really has none."], "caution": "The crystal's structure or ground state is in some doubt; see the notes after the results.", "structure": {"cell": {"a": 5.911, "c": 14.463}, "sites": [["Ba", "2b", 0, 0, 0.25], ["Ba", "4f", "1/3", "2/3", 0.0982], ["Y", "2a", 0, 0, 0], ["Ru", "4f", "1/3", "2/3", 0.6617], ["O", "6h", 0.5111, 0.0222, 0.25], ["O", "12k", 0.1757, 0.3514, 0.5886]], "relaxed_in": "r²SCAN", "starting_structure": "a calculated one from the Materials Project"}, "values": {"has_imaginary_modes": false, "highest_frequency_cm-1": 792, "optical_frequencies_at_gamma_cm-1": [51, 57, 57, 62, 62, 65, 73, 73, 73, 81, 87, 93, 93, 101, 101, 102, 102, 105, 105, 108, 108, 112, 112, 114, 126, 126, 141, 149, 167, 167, 184, 187, 187, 188, 220, 220, 231, 231, 232, 238, 249, 256, 256, 257, 257, 281, 281, 286, 289, 289, 317, 319, 319, 325, 326, 326, 349, 349, 351, 351, 357, 393, 400, 400, 400, 400, 401, 464, 502, 520, 520, 520, 520, 584, 584, 593, 594, 594, 594, 603, 603, 612, 612, 634, 729, 785, 792], "frequencies_at_zone_boundary_cm-1": {"A": [32, 32, 32, 32, 57, 57, 70, 70, 70, 70, 79, 79, 82, 82, 95, 95, 99, 99, 99, 99, 102, 102, 102, 102, 119, 119, 119, 119, 122, 122, 170, 170, 179, 179, 179, 179, 225, 225, 225, 225, 226, 226, 244, 244, 256, 256, 256, 256, 285, 285, 285, 285, 306, 306, 322, 322, 322, 322, 350, 350, 350, 350, 357, 357, 397, 397, 400, 400, 400, 400, 501, 501, 520, 520, 520, 520, 588, 588, 588, 588, 594, 594, 609, 609, 609, 609, 723, 723, 789, 789], "M": [56, 62, 63, 65, 72, 73, 81, 87, 87, 87, 87, 88, 89, 90, 93, 107, 108, 108, 109, 109, 109, 119, 121, 126, 141, 141, 143, 146, 177, 181, 187, 187, 187, 188, 196, 196, 212, 214, 218, 221, 227, 230, 248, 254, 260, 263, 266, 267, 268, 277, 283, 284, 303, 309, 313, 320, 326, 329, 337, 338, 352, 356, 373, 386, 392, 394, 400, 400, 411, 424, 444, 459, 520, 520, 544, 544, 581, 582, 583, 588, 593, 601, 614, 615, 633, 639, 715, 723, 756, 774], "L": [60, 60, 64, 64, 73, 73, 83, 83, 86, 86, 87, 87, 91, 91, 99, 99, 103, 103, 109, 109, 118, 118, 123, 123, 150, 150, 151, 151, 166, 166, 172, 172, 198, 198, 201, 201, 209, 209, 225, 225, 228, 228, 251, 251, 251, 251, 275, 275, 276, 276, 282, 282, 307, 307, 315, 315, 326, 326, 338, 338, 357, 357, 379, 379, 389, 389, 400, 400, 418, 418, 453, 453, 520, 520, 544, 544, 582, 582, 585, 585, 601, 601, 609, 609, 637, 637, 718, 718, 766, 766]}, "dispersion_cm-1": {"(ζ, 0, 0)": {"ζ = 0": [0, 0, 0, 51, 57, 57, 62, 62, 65, 73, 73, 73, 81, 87, 93, 94, 101, 101, 102, 102, 105, 105, 108, 108, 112, 114, 126, 126, 141, 141, 149, 167, 167, 184, 187, 188, 190, 220, 220, 231, 232, 238, 249, 256, 256, 257, 257, 261, 281, 286, 289, 289, 302, 317, 319, 319, 325, 326, 326, 349, 349, 351, 357, 358, 393, 400, 400, 400, 400, 401, 464, 502, 520, 520, 520, 542, 584, 584, 593, 594, 594, 594, 603, 612, 612, 634, 704, 729, 785, 792], "ζ = 1/4*": [45, 48, 56, 66, 69, 71, 71, 75, 84, 86, 86, 87, 91, 94, 96, 98, 99, 102, 102, 106, 107, 109, 112, 116, 121, 126, 134, 141, 149, 151, 167, 167, 176, 187, 203, 204, 206, 210, 219, 225, 225, 238, 248, 256, 259, 264, 266, 269, 273, 277, 282, 284, 298, 309, 313, 315, 325, 329, 344, 345, 349, 354, 366, 372, 389, 400, 400, 401, 405, 408, 454, 482, 519, 521, 534, 543, 583, 588, 589, 590, 593, 602, 608, 612, 613, 639, 710, 723, 771, 785], "ζ = 1/2": [56, 62, 63, 65, 72, 73, 81, 87, 87, 87, 87, 88, 89, 90, 93, 107, 108, 108, 109, 109, 109, 119, 121, 126, 141, 141, 143, 146, 177, 181, 187, 187, 187, 188, 196, 196, 212, 214, 218, 221, 227, 230, 248, 254, 260, 263, 266, 267, 268, 277, 283, 284, 303, 309, 313, 320, 326, 329, 337, 338, 352, 356, 373, 386, 392, 394, 400, 400, 411, 424, 444, 459, 520, 520, 544, 544, 581, 582, 583, 588, 593, 601, 614, 615, 633, 639, 715, 723, 756, 774]}, "(ζ, ζ, 0)": {"ζ = 0": [0, 0, 0, 51, 57, 57, 62, 62, 65, 73, 73, 73, 81, 87, 93, 94, 101, 101, 102, 102, 105, 105, 108, 108, 112, 114, 126, 126, 141, 141, 149, 167, 167, 184, 187, 188, 190, 220, 220, 231, 232, 238, 249, 256, 256, 257, 257, 261, 281, 286, 289, 289, 302, 317, 319, 319, 325, 326, 326, 349, 349, 351, 357, 358, 393, 400, 400, 400, 400, 401, 464, 502, 520, 520, 520, 542, 584, 584, 593, 594, 594, 594, 603, 612, 612, 634, 704, 729, 785, 792], "ζ = 1/3*": [61, 61, 63, 63, 68, 68, 81, 88, 88, 88, 88, 94, 96, 96, 98, 108, 108, 110, 110, 110, 123, 125, 142, 142, 146, 146, 153, 153, 162, 166, 180, 185, 185, 185, 187, 187, 215, 215, 226, 229, 239, 239, 249, 249, 249, 256, 256, 268, 274, 289, 289, 298, 306, 307, 307, 312, 325, 325, 340, 340, 356, 356, 383, 384, 385, 385, 398, 405, 421, 421, 444, 444, 523, 524, 542, 542, 585, 585, 588, 588, 588, 605, 605, 616, 639, 639, 722, 722, 750, 767], "ζ = 1/2": [56, 62, 63, 65, 72, 73, 81, 87, 87, 87, 87, 88, 89, 90, 93, 107, 108, 108, 109, 109, 109, 119, 121, 126, 141, 141, 143, 146, 177, 181, 187, 187, 187, 188, 196, 196, 212, 214, 218, 221, 227, 230, 248, 254, 260, 263, 266, 267, 268, 277, 283, 284, 303, 309, 313, 320, 326, 329, 337, 338, 352, 356, 373, 386, 392, 394, 400, 400, 411, 424, 444, 459, 520, 520, 544, 544, 581, 582, 583, 588, 593, 601, 614, 615, 633, 639, 715, 723, 756, 774]}, "(0, 0, ζ)": {"ζ = 0": [0, 0, 0, 51, 57, 57, 62, 62, 65, 73, 73, 81, 86, 87, 93, 93, 101, 101, 102, 102, 105, 105, 108, 112, 112, 114, 117, 126, 126, 141, 149, 167, 167, 184, 187, 187, 188, 220, 220, 231, 231, 238, 249, 256, 256, 257, 257, 262, 281, 281, 286, 289, 289, 317, 319, 319, 326, 326, 349, 349, 351, 351, 353, 357, 393, 400, 400, 400, 400, 401, 478, 502, 520, 520, 520, 520, 584, 584, 593, 594, 594, 594, 603, 603, 612, 612, 729, 751, 785, 792], "ζ = 1/4*": [15, 15, 33, 48, 48, 60, 64, 67, 67, 72, 72, 81, 85, 88, 95, 95, 100, 101, 101, 101, 101, 104, 104, 105, 114, 114, 118, 124, 124, 135, 153, 171, 171, 183, 185, 185, 200, 221, 221, 229, 229, 240, 248, 250, 256, 256, 257, 257, 282, 282, 288, 288, 295, 314, 320, 320, 325, 325, 350, 350, 351, 351, 355, 357, 394, 400, 400, 400, 400, 400, 487, 504, 520, 520, 520, 520, 585, 585, 591, 591, 593, 594, 605, 605, 611, 611, 723, 739, 787, 791], "ζ = 1/2": [32, 32, 32, 32, 57, 57, 70, 70, 70, 70, 79, 79, 82, 82, 95, 95, 99, 99, 99, 99, 102, 102, 102, 102, 119, 119, 119, 119, 122, 122, 170, 170, 179, 179, 179, 179, 225, 225, 225, 225, 226, 226, 244, 244, 256, 256, 256, 256, 285, 285, 285, 285, 306, 306, 322, 322, 322, 322, 350, 350, 350, 350, 357, 357, 397, 397, 400, 400, 400, 400, 501, 501, 520, 520, 520, 520, 588, 588, 588, 588, 594, 594, 609, 609, 609, 609, 723, 723, 789, 789]}}, "density_of_states": {"bin_width_cm-1": 40, "percent_of_modes": [0, 8, 17, 7, 7, 8, 9, 7, 7, 5, 4, 2, 1, 4, 6, 5, 0, 1, 1, 2]}, "mean_frequency_cm-1": 296, "mean_frequency_by_element_cm-1": {"Ba": 90, "Y": 209, "Ru": 267, "O": 380}, "debye_temperature_of_the_mean_frequency_K": 567, "widest_gap_cm-1": 62, "branch_groups": [{"branches": 70, "range_cm-1": [0, 424], "kinetic_energy_percent": {"O": 51, "Ba": 26, "Ru": 15}}, {"branches": 2, "range_cm-1": [439, 504], "kinetic_energy_percent": {"O": 81, "Ru": 17}}, {"branches": 4, "range_cm-1": [519, 545], "kinetic_energy_percent": {"O": 86, "Ru": 14}}, {"branches": 10, "range_cm-1": [581, 642], "kinetic_energy_percent": {"O": 94}}, {"branches": 4, "range_cm-1": [704, 792], "kinetic_energy_percent": {"O": 95}}], "zero_point_energy_meV_per_atom": 55.0, "vibrational_free_energy_meV_per_atom": {"50 K": 55, "100 K": 52, "200 K": 39, "298 K": 17, "600 K": -87, "1000 K": -281}, "vibrational_entropy_J_per_K_mol_atoms": {"50 K": 2.4, "100 K": 7.6, "200 K": 17.2, "298 K": 24.8, "600 K": 40.3, "1000 K": 52.6}, "isochoric_heat_capacity_J_per_K_mol_atoms": {"50 K": 4.9, "100 K": 10.5, "200 K": 17.2, "298 K": 20.4, "600 K": 23.6, "1000 K": 24.4}, "isochoric_specific_heat_at_298_K_J_per_g_K": 0.362, "mean_on_site_force_constant_N_per_m": {"Ba": 77, "Y": 259, "Ru": 562, "O": 169}, "rms_displacement_along_one_axis_at_298_K_Å": {"Ba": 0.092, "Y": 0.061, "Ru": 0.058, "O": 0.097}, "rms_displacement_along_one_axis_at_0_K_Å": {"Ba": 0.039, "Y": 0.033, "Ru": 0.03, "O": 0.062}, "rms_displacement_by_axis_at_298_K_Å": {"Ba": {"c": 0.101, "perpendicular to c": 0.088}, "Y": {"c": 0.059, "perpendicular to c": 0.063}, "Ru": {"c": 0.057, "perpendicular to c": 0.058}, "O": {"c": 0.095, "perpendicular to c": 0.098}}}, "ground_state": {"method": "r²SCAN", "program": "dft", "energy_above_hull_meV_per_atom": 0, "magnetic_order": "antiferromagnetic"}, "notes_on_the_results": {"notes": ["The optical frequencies at Γ are without the shift of the longitudinal modes, which takes none above the highest.", "The zone's boundary is listed only where a wave doubles the cell. The softest mode there has 48% of its kinetic energy on Ba, 21% on Ru, 20% on O and 11% on Y, and moves the atoms mostly perpendicular to c. O moves furthest.", "The forces are those of its calculated antiferromagnetic order at 0 K.", "The remaining notes are on the crystal's structure and ground state.", "Without a U, the gap in r²SCAN of a compound with moments on an open d shell can be several times too narrow.", "The ground state leaves out spin–orbit coupling, which is strong on Ru, and can change or remove the moments, and with them the order and any gap."]}, "run_times": {"this_property": ["r²SCAN single point, 50 runs (spin-polarised): from 63 s (30 atoms, 192 k-points) to 9.0 min (60 atoms, 96 k-points) on 16 vCPUs (AMD EPYC), summing to 3.9 h.", "PBEsol+U single point (30 atoms, 32 k-points, spin-polarised): 25 s on 4 vCPUs (AMD EPYC).", "PBEsol+U single point, 2 runs (30 atoms, spin-polarised): 21 s (147 k-points) and 31 s (192 k-points) on 16 vCPUs (AMD EPYC).", "PBEsol+U relaxation (30 atoms, 50 k-points, spin-polarised, 6 steps): 27 s on 16 vCPUs (AMD EPYC).", "PBEsol+U single point with band energies, 2 runs (30 atoms, 147 k-points, spin-polarised): 60 s (bands at 47 k-points) and 68 s (bands at 32 k-points) on 16 vCPUs.", "PBEsol+U DFPT permittivity and Born charges with their ground state (30 atoms, 81 k-points, 384-point k-mesh for the field's response in a reduced basis, spin-polarised): 7.8 min on 32 vCPUs (AMD EPYC).", "phonopy, phonon spectrum and thermal properties from given force constants (30 atoms): 5 s on 4 vCPUs (AMD EPYC).", "phonopy, phonon density of states from given force constants (30 atoms): 3 s on 4 vCPUs (AMD EPYC).", "phonopy, phonon dispersion from given force constants (30 atoms): 2 s on 4 vCPUs (AMD EPYC).", "Together these used 68 vCPU-hours."]}}